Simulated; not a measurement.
{"formula": "Rb4LiNp3O12", "space_group": "I4/mmm", "property": "magnetic ordering temperature, exchange couplings and magnons", "method": {"name": "r²SCAN+U (U = 1 eV on Np) fit to collinear orders' energies, with a classical Monte Carlo", "program": "The DFT code and UppASD 6.0.2", "known_error": "Our tests had too few crystals with such spins to give its error."}, "notes": ["These values belong to the calculated collinear order, which may well not be the real one, and another order would have others.", "The couplings are from the energies of collinear orders, with the relaxed crystal held. 13 runs were made, in cells of up to 40 atoms. The k-meshes have 18 to 27 points.", "The Curie–Weiss temperature is much rougher than an ordering temperature, and can have the wrong sign where couplings compete.", "With the same couplings, quantum spins S would have mean-field and Curie–Weiss temperatures (S + 1)/S times as large as these classical ones.", "With a U the couplings and magnons may still be too strong. Classical spins order too low, which can hide that in the temperature.", "An element's sites are numbered as they come in the structure.", "The remaining notes are on the crystal's structure and ground state.", "The ground state's moments on neptunium are the spins alone, without the orbital moments that spin–orbit coupling brings. The real moments on neptunium, and their order, may be quite different, or they may vanish.", "With spin–orbit coupling a gap in r²SCAN+U is usually too narrow, so it needn't be nearer the real one than the gap without.", "r²SCAN+U can choose the wrong magnetic order, or give one to a crystal that really has none.", "With a U, an order of the f orbitals can distort a crystal far more than it really does."], "structure": {"cell": {"a": 8.621, "c": 8.605}, "sites": [["Rb", "8f", 0.25, 0.25, 0.25], ["Li", "2a", 0, 0, 0], ["Np", "2b", 0, 0, 0.5], ["Np", "4c", 0, 0.5, 0], ["O", "4d", 0, 0.5, 0.25], ["O", "4e", 0, 0, 0.282], ["O", "8i", 0.2825, 0, 0], ["O", "8j", 0.2574, 0.5, 0]], "relaxed_in": "r²SCAN+U (U = 1 eV on Np)", "starting_structure": "a calculated one from the Alexandria database"}, "values": {"neel_temperature_K": null}, "ground_state": {"method": "r²SCAN+U", "program": "dft", "energy_above_hull_meV_per_atom": 13, "magnetic_order": "antiferromagnetic"}, "notes_on_the_results": {"notes": ["Because of the f moments of Np, none of the figures below is given as a value.", "They are fitted to E = −Σ J e·e over pairs of unit vectors, so a positive J favours parallel spins. There are 6 couplings, out to 8.6 Å, which take in those of longer bonds. Of the couplings, 2 are too small to tell from none, and taken as none. The fit misses the energies by 0.00 meV per spin, where those energies span 8.2 meV per spin. The spins are Np2 1.0 μB, by the orders' net moments. Spin–orbit coupling is left out, and the functional describes the f moments of Np badly, so what follows may be far from the truth.", "The chief couplings in meV, each with the first atom's number of such neighbours and how their spins lie: Np2–Np2 −4.01 (2 at 4.30 Å, opposed), −0.04 (4 at 6.10 Å, opposed), 0.00 (8 at 7.46 Å, parallel), +0.09 (2 at 8.62 Å, parallel).", "All of one atom's couplings add up to: Np2 +8.30 meV. In such a sum each counts as positive where it favours this order. In the model, parallel spins lie 8.2 meV per spin above this order, with the structure held.", "In the model this order is stable against every small turn, so no spiral, canting or other order lies lower.", "In a classical Monte Carlo (UppASD) it orders at 8.5 K, against 32 K in mean field. The Curie–Weiss temperature is −31 K for these classical spins.", "Magnons, by UppASD's linear spin-wave theory without anisotropy: their band is 17 meV wide, and long waves travel at 11 km/s in the fastest direction and 2.5 in the slowest.", "The remaining notes are on the crystal's structure and ground state.", "The crystal's relaxation began in space group Im-3m with 20 atoms in the primitive cell, and didn't keep that symmetry."]}, "run_times": {"this_property": ["r²SCAN+U single point, 2 runs (20 atoms, 3×3×3 k-mesh, spin-polarised): 51 to 63 s each on 4 vCPUs (Intel Xeon).", "r²SCAN+U single point, 11 runs (40 atoms, spin-polarised): from 23 s (3×3×3 k-mesh) to 1.8 min (18 k-points) on 16 vCPUs, summing to 12 min.", "UppASD, classical Heisenberg Monte Carlo temperature scan with the model's ground state and spin waves (2 spins and 16 couplings per cell, supercells of some thousands of spins): 26 s on 16 vCPUs (AMD EPYC).", "Together these used 3.6 vCPU-hours."]}}